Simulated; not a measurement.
{"formula": "PuTe2", "space_group": "P4/nmm", "property": "phonon-limited electrical resistivity", "method": {"name": "Harmonic phonons and their coupling to each spin's electrons by linear response in PBEsol, without spin–orbit coupling, and then the Boltzmann equation with the spins held in the ground state's order, whose result our own script scales to the converged plasma energies", "program": "dft", "known_error": "It leaves out magnons and disorder of the spins, and in our tests it gave 0.24 to 0.79 times the measured resistivities of seven magnets that are ordered at 300 K, and Fe's current a polarisation of 21%, against 77% measured in a film (arXiv:2412.20531), but no crystal in those tests has f electrons among its bands."}, "notes": ["The mesh of phonons stands for a supercell 12 Å wide.", "The resistivity that is given without an axis is the inverse of the conductivity's mean over directions, any mean free path is a mean too, and each plasma energy a root mean square.", "Magnons and disorder of the spins are left out. They add to the resistivity and mix the two spins' currents, the more so the nearer the ordering temperature is, which isn't calculated here. PBEsol treats the f electrons of Pu as ordinary band electrons, which is wrong where they are nearly localised. Spin–orbit coupling, which mixes the spins, is left out too, and may matter with Pu.", "A magnet's phonons are interpolated plainly, with no correction from the mesh for the Fermi surface, which can put λ a fifth or more off.", "These numbers are for spins that are held in order, which can itself make directions differ. If the real crystal orders only below 300 K, or not at all, then at 300 K its current isn't polarised, and any disordered moments may scatter more than the phonons do.", "It's in PBEsol since we don't run r²SCAN's linear response on magnets.", "The remaining notes are on the crystal's structure and ground state.", "A partly filled 5f shell has several states in r²SCAN, and a calculation can end in one that is up to 0.1 eV per atom above the lowest, with another gap and another ranking of the magnetic orders. In our tests, r²SCAN's volumes for metals with moments on plutonium ran from 6% too small to 10% too large.", "The ground state's moments on plutonium are the spins alone, without the orbital moments that spin–orbit coupling brings. The real moments on plutonium, and their order, may be quite different, and in many such metals they vanish.", "DFT can miss strong correlation in the 5f bands of plutonium, so the real states at the Fermi level may be quite different.", "r²SCAN+rVV10 can give a metal moments that are too large, or that the real one lacks, and can choose the wrong order."], "structure": {"origin_choice": 2, "cell": {"a": 4.446, "c": 9.024}, "sites": [["Pu", "2c", 0.25, 0.25, 0.277], ["Te", "2a", 0.75, 0.25, 0], ["Te", "2c", 0.25, 0.25, 0.6363]], "relaxed_in": "r²SCAN+rVV10", "starting_structure": "a calculated one from the Materials Project"}, "values": {"resistivity_300K_microohm_cm": 42, "resistivity_by_axis_300K_microohm_cm": {"a": 29, "c": 370}, "current_weighted_mean_free_path_300K_nm": 8.0, "currents_spin_polarisation_towards_the_majority_percent": -78, "largest_size_of_that_polarisation_along_any_direction_percent": 87, "carriers_by_spin": {"majority": {"plasma_energy_eV": 1.0, "states_at_fermi_level_per_eV_per_atom": 3.05, "electron_phonon_coupling_lambda": 0.39, "transport_electron_phonon_coupling": 0.39}, "minority": {"plasma_energy_eV": 3.5, "states_at_fermi_level_per_eV_per_atom": 0.074, "electron_phonon_coupling_lambda": 0.38, "transport_electron_phonon_coupling": 0.55}}}, "ground_state": {"method": "r²SCAN+rVV10", "program": "dft", "energy_above_hull_meV_per_atom": 0, "magnetic_order": "ferromagnetic"}, "notes_on_the_results": {"notes": ["The values aren't for the structure given, but for the one to which it relaxes again in PBEsol without dispersion forces, where its volume is 7.0% smaller. The moments within its atoms' spheres are within 1% of the ground state's, and its net moment is 5.11 μB per formula unit, against the ground state's 5.14.", "The current is shared between the spins by Ziman's formula, as if only phonons scattered, and no collision flipped a spin. Its polarisation is then −78% in the mean over directions, and runs from −84% to +87% with the direction.", "Any mean free path isn't scaled to the converged plasma energies, and its convergence wasn't checked. With an eighth of the points on the mesh for the Fermi surface, the resistivity differs by under 1%. For any spin that carries much of the current, the full mesh's density of states is within 3% of the converged one. The phonons' own mesh wasn't refined. At q = (0, 0, 0.5), q = (0.5, 0, 0.5) and q = (0.5, 0.5, 0.5) in the reciprocal axes of the cell that is given, where a distortion would double the primitive cell, the phonons are merely interpolated, so an instability there could be missed.", "The remaining notes are on the crystal's structure and ground state.", "An estimate puts this formula's other structure higher. It rests on a stored DFT result in the DFT code's r²SCAN, shifted by a fit to the scale of the DFT code's r²SCAN+rVV10. Only the shift depends on a structure that a learned potential relaxed."]}, "run_times": {"this_property": ["PBEsol single point, 2 runs (6 atoms, spin-polarised): 6 s (75 k-points) and 24 s (512 k-points) on 4 vCPUs (AMD EPYC).", "PBEsol relaxation (6 atoms, 216 k-points, spin-polarised, 6 steps): 64 s on 4 vCPUs (AMD EPYC).", "PBEsol relaxation (6 atoms, 512 k-points, spin-polarised, 4 steps): 25 s on 16 vCPUs (AMD EPYC).", "PBEsol DFPT electron–phonon coupling with its ground state and Boltzmann resistivity (6 atoms, 216 k-points, 8-point q-mesh, 4,096-point fine k- and q-mesh, spin-polarised): 10 min on 60 vCPUs (Intel Xeon).", "Together these used 11 vCPU-hours."]}}